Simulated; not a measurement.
{"formula": "ZnTe", "space_group": "P6_422", "property": "band gap under pressure", "method": {"name": "r²SCAN+rVV10, from cells of slightly less and more volume with the shape and atoms relaxed, at 0 K", "program": "dft", "known_error": "In our tests of r²SCAN on nine mostly stiff crystals without moments, the gap's dE/d ln V was on average 1.0 eV from the measured one and its dE/dP 7 meV per GPa, though a soft crystal's error per GPa can be many times that."}, "notes": ["The slopes leave out spin–orbit coupling, which can change them.", "The remaining notes are on the crystal's structure and ground state.", "Without spin–orbit coupling, a narrow gap in r²SCAN+rVV10 of a compound of Sb, Te, Hg or Tl can be too wide as well as too narrow.", "With spin–orbit coupling a gap in r²SCAN+rVV10 is usually too narrow, so it needn't be nearer the real one than the gap without."], "values": {"gap_slope_with_pressure_meV_per_GPa": null, "gap_slope_with_log_volume_eV": null, "least_direct_gap_slope_with_log_volume_eV": -5.67, "hydrostatic_bulk_modulus_GPa": 57.2}, "measured": ["Measured on ZnTe (F-43m): bulk modulus 50.9 GPa.", "Measured on ZnTe (cubic ZnS type, F-43m): bulk modulus 51 GPa (mean cation polyhedral modulus, equals crystal's by symmetry).", "Measured on ZnTe (F-43m): bulk modulus 51 GPa."], "structure": {"cell": {"a": 4.272, "c": 9.674}, "sites": [["Zn", "3c", 0.5, 0, 0], ["Te", "3d", 0.5, 0, 0.5]], "relaxed_in": "r²SCAN+rVV10", "starting_structure": "a calculated one from the Materials Project"}, "ground_state": {"method": "r²SCAN+rVV10", "program": "dft", "energy_above_hull_meV_per_atom": 141, "band_gap_eV": 1.06, "band_gap_with_spin_orbit_eV": 0.92, "magnetic_order": "none"}, "notes_on_the_results": {"notes": ["With 2% less and more volume (steps of 0.02 in ln V), and the shape and atoms relaxed, the pressure changes by +1.20 and −1.09 GPa, which is a bulk modulus of 57.2 GPa. Each 1% of volume changes a by 0.36% and c by 0.27%.", "The r²SCAN+rVV10 gap changes by +40 meV when squeezed and by −110 meV when stretched. Those make no single slope, as the bottom of the conduction bands moves to another k-point when squeezed. The squeezed side alone gives a dE/d ln V of −1.98 eV and the stretched side −5.52, and neither counts as a result.", "The least direct gap changes by +115 meV when squeezed and by −111 meV when stretched, so its dE/d ln V is −5.67 eV and its dE/dP is 99.2 meV per GPa.", "The remaining notes are on the crystal's structure and ground state.", "The crystal's relaxation began in space group P3_121 with 6 atoms in the primitive cell, and ended within 0.03 Å of the higher symmetry of space group P6_422.", "The crystal lies 141 meV per atom above another structure of this formula, a measured one (COD 1540181) in space group F-43m."]}, "run_times": {"this_property": ["r²SCAN+rVV10 relaxation in a fixed cell, 2 runs (6 atoms, 243 k-points, 1 step): 10 s each on 4 vCPUs (AMD EPYC).", "r²SCAN+rVV10 relaxation in a fixed cell, 3 runs (6 atoms, 243 k-points, 1 step): 4 to 6 s each on 16 vCPUs (AMD EPYC), summing to 16 s.", "r²SCAN+rVV10 single point with band energies, 3 runs (6 atoms): from 8 s (81 k-points, bands at 34 k-points) to 11 s (196 k-points, bands at 34 k-points) on 4 vCPUs (AMD EPYC), summing to 28 s.", "Together these used 7.5 vCPU-minutes."]}}